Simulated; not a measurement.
{"series": "dissociative adsorption, as the site changes (reaction: SbH₃(g) → SbH₂* + H*; crystal: Si; face: (001)-2×1; cover of the other sites: none; site's atoms: Ge and Ge)", "what_changes": "the site", "about": "These values are gathered from the members' own records, and the series may have further members that aren't given here. A pair of members is compared in the methods that have both. The methods disagree on it if two put it in opposite orders, each by more than any stated margin, and it's otherwise too close to tell if one is within that margin. Signs are counted likewise. A percentage is null where the mean size is within the margin. Agreement between methods doesn't show that they're right.", "quantities": [{"quantity": "the reaction energy, in eV", "methods_and_checks": ["Plane-wave PAW DFT on slabs in the DFT code, with no zero-point terms. A learned potential proposed the structures, r²SCAN+rVV10 converged them, and any other method is a single point on those. This sort of step missed our check against measurements. Against 3 measured activation energies of hydrides' and HCl's sticking on Si(001) and Ge(001), with zero-point terms added and the lowest of our mechanisms for each, r²SCAN+rVV10 was off by 0.33 eV on average (98% of their mean size), and too low in each. On the same structures the error was 0.26 eV (77%) in HSE06-D3(BJ), 0.21 eV (62%) in rev-vdW-DF2, 0.19 eV (57%) in RPBE. An apparent activation energy of sticking is only a rough measure of the saddle's energy from the gas. RPBE has no dispersion term, so can put a state that dispersion binds, as it does a large adsorbed molecule, far too high. The methods' agreement is therefore also counted without it."], "members": [{"member": "at neighbouring atoms of two dimers in one row (bare Ge and bare Ge)", "r²SCAN+rVV10": -1.94, "HSE06-D3(BJ)": -2.01, "rev-vdW-DF2": -1.45, "RPBE": -0.99}, {"member": "at the two atoms of one dimer (bare Ge and bare Ge)", "note": "Its own record lists a doubt.", "r²SCAN+rVV10": -2.07, "HSE06-D3(BJ)": -2.21, "rev-vdW-DF2": -1.74, "RPBE": -1.27}], "agreement": {"margin": 0.03, "all methods but RPBE": {"on_each_member's_sign": {"agree": 2, "disagree": 0}, "on_each_pair's_order": {"agree": 1, "disagree": 0}}, "all methods": {"on_each_member's_sign": {"agree": 2, "disagree": 0}, "on_each_pair's_order": {"agree": 1, "disagree": 0}}, "HSE06-D3(BJ) against r²SCAN+rVV10": {"on_each_member's_sign": {"agree": 2, "disagree": 0}, "on_each_pair's_order": {"agree": 1, "disagree": 0}, "mean_difference": -0.105, "mean_absolute_difference_as_percent_of_the_mean_size": 5.2, "mean_absolute_difference_in_changes_between_members_as_percent_of_their_mean_size": 53.8}, "rev-vdW-DF2 against r²SCAN+rVV10": {"on_each_member's_sign": {"agree": 2, "disagree": 0}, "on_each_pair's_order": {"agree": 1, "disagree": 0}, "mean_difference": 0.41, "mean_absolute_difference_as_percent_of_the_mean_size": 20.4, "mean_absolute_difference_in_changes_between_members_as_percent_of_their_mean_size": 123.1}, "RPBE against r²SCAN+rVV10": {"on_each_member's_sign": {"agree": 2, "disagree": 0}, "on_each_pair's_order": {"agree": 1, "disagree": 0}, "mean_difference": 0.875, "mean_absolute_difference_as_percent_of_the_mean_size": 43.6, "mean_absolute_difference_in_changes_between_members_as_percent_of_their_mean_size": 115.4}}}]}